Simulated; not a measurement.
{"formula": "Sr3CuIrO6", "space_group": "C2/c", "property": "surface energy and band edges", "of": {"face": "(1 1 0)", "terminations": ["SrO, with O at 0.52 Å beneath it as cut", "Cu, with O at 0.19 Å beneath it as cut"]}, "method": {"name": "r²SCAN on a slab, with HSE06 for the band edges that are marked so", "program": "dft", "known_error": "Magnets with a gap are untested, and on ten faces of other crystals ionisation energies were on average 0.8 eV too low in r²SCAN and 0.4 eV off in HSE06, and up to 1.7 and 1.1 too low."}, "notes": ["The moments are sizes, for each element's outermost atoms, however deep those lie. Each is within a sphere whose radius is about 0.4 of its atom's shortest bond, so a change in that bond at the face changes the value by that alone.", "The cut breaks 22.2 Sr–O (2.48 to 2.81 Å), 4.4 Cu–O (1.98 to 1.99 Å) and 2.2 Ir–O (2.00 Å) bonds per nm², for the two new faces together.", "The slab's two sides differ, so its energy and stress are their means, and any pair of numbers is in the order of the terminations.", "The slab's atoms weren't shaken in DFT, so any distortion that orders the orbitals at the face may have been missed. In our tests with a U on six faces whose ions have a choice of orbitals, shaking lowered two surface energies, by 12 and 23%.", "The slab is bare and stoichiometric. A learned potential (PET-OMat) chose its cut and starting positions, from which r²SCAN relaxed it, with its middle held. A reconstruction may have been missed.", "The values leave out spin–orbit coupling.", "The remaining notes are on the crystal's structure and ground state.", "The magnetic orders were compared without spin–orbit coupling, which is strong on Ir, and can change which is lowest.", "r²SCAN can choose the wrong magnetic order, or give one to a crystal that really has none."], "caution": "Some of these results are doubtful; see the notes after them.", "structure": {"cell": {"a": 9.299, "b": 9.75, "c": 6.697, "beta": 91.29}, "sites": [["Sr", "4e", 0, 0.1033, 0.25], ["Sr", "8f", 0.1858, 0.4239, 0.3762], ["Cu", "4e", 0, 0.6875, 0.25], ["Ir", "4c", 0.25, 0.25, 0], ["O", "8f", 0.057, 0.3412, 0.0353], ["O", "8f", 0.1463, 0.0757, 0.9298], ["O", "8f", 0.2109, 0.3178, 0.7159]], "relaxed_in": "r²SCAN", "starting_structure": "a measured one from the Crystallography Open Database", "slab": {"atoms": 66, "thickness_A": 20.2, "surface_cell": {"a": 6.7, "b": 6.74, "gamma": 89.1}}}, "values": {"mean_surface_energy_J_per_m2": 1.13, "ionisation_energy_eV": [3.34, 3.79], "electron_affinity_eV": [3.0, 3.45], "ionisation_energy_hse06_eV": [4.11, 4.52], "electron_affinity_hse06_eV": [2.49, 2.9], "mean_tensile_surface_stress_averaged_over_directions_N_per_m": 0.8, "outer_atoms_move_out_from_slab_middle_A": [{"Sr": -0.21, "O": 0.39}, {"Cu": -0.87}], "moment_within_spheres_of_topmost_atoms_μB": [{"Ir": 0.38, "Cu": 0.62}, {"Ir": 0.72, "Cu": 0.05}], "their_moment_within_spheres_in_the_crystal_μB": [{"Ir": 0.46, "Cu": 0.59}, {"Ir": 0.46, "Cu": 0.59}]}, "ground_state": {"method": "r²SCAN", "program": "dft", "energy_above_hull_meV_per_atom": 0, "magnetic_order": "antiferromagnetic"}, "notes_on_the_results": {"notes": ["Relaxing forms new Cu–O bonds of 1.84 Å in place of severed ones.", "It moves Cu atoms by up to 1.2 Å, so the values are of a face that has rearranged, and may no longer end as it was cut.", "The slab was started in the crystal's magnetic order, and no other was tried, but the spins of some Ir atoms near a face turned over.", "The final run, on a finer mesh than the relaxation's, leaves forces of up to 0.12 eV/Å, so the moves are rough.", "Another cut of this face gives 1.14 J/m², as the mean of its two sides.", "The remaining notes are on the crystal's structure and ground state.", "Without a U, the gap in r²SCAN of a compound with moments on an open d shell can be several times too narrow."]}, "run_times": {"this_property": ["The learned potential PET-OMat, first guess at the structure, which DFT may not use (22 atoms): 11 s on 4 vCPUs (Intel Xeon).", "The learned potential PET-OMat, screening and relaxations of candidate slabs, 3 runs (at most 96 atoms): from 83 s (1 face) to 12 min (15 faces) on 16 vCPUs (AMD EPYC), summing to 19 min.", "r²SCAN relaxation in a fixed cell, 8 runs (spin-polarised, cell with vacuum): from 2.7 min (44 atoms, 16 k-points, 7 steps) to 7.2 min (110 atoms, 12 k-points, 4 steps) on 16 vCPUs (AMD EPYC), summing to 35 min.", "r²SCAN single point, 17 runs (spin-polarised): from 49 s (22 atoms, 120 k-points) to 8.3 min (110 atoms, 20 k-points, cell with vacuum) on 16 vCPUs (AMD EPYC), summing to 49 min.", "r²SCAN single point with band energies, 6 runs (spin-polarised): from 14 s (22 atoms, 3×3×3 k-mesh, bands at 1 k-point) to 11 min (110 atoms, 20 k-points, bands at 17 k-points, cell with vacuum) on 16 vCPUs (AMD EPYC), summing to 33 min.", "HSE06 single point with band energies (22 atoms, 3×3×3 k-mesh, bands at 1 k-point, spin-polarised): 68 s on 16 vCPUs (AMD EPYC).", "HSE06 single point, 4 runs (spin-polarised, cell with vacuum): from 4.5 min (44 atoms, 9 k-points) to 11 min (66 atoms, 6 k-points) on 16 vCPUs (AMD EPYC), summing to 32 min.", "Together these used 45 vCPU-hours.", "These runs were for 4 cuts of its faces together."]}}